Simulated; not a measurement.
{"material": "amorphous SiO₂/largely crystalline HfO₂ with an oxide layer of V, at 10.9×10¹⁴ cations/cm²", "family": "thinner and thicker dipole layers between amorphous silica and largely crystalline hafnia", "design": {"dopant": "V", "codopant": null, "share": 50, "cations": 12}, "added_cations_1e14_per_cm2": {"V": 10.88}, "method": "Learned potentials made this structure. NEP89 quenched the two films, and PET-MAD relaxed them, and then, with every mass set to 25 u, melted the middle of the stack at 5000 K, held it at 3200 K for 4.5 ps, cooled it to 1400 K in 9 ps and then to 100 K, and relaxed it. r²SCAN at 500 eV (PAW, Γ point, dipole correction) then relaxed it for up to 12 steps, towards 0.12 eV/Å. Atoms tagged 0 stayed where the potentials put them, and those tagged 2 moved as one body. The undoped stacks' and crystalline oxides' values were calculated beforehand in the DFT code, with the same PAW files. A threshold shift is the vacuum step of a blank, which is the same stack with a layer of HfO₂, less this stack's. Each film's order is measured by the strongest Bragg peak of its outermost 12 cations, which is 1 in a perfect crystal. With only that many atoms, even a glass has a sizeable peak by chance. They are mostly atoms that are held during the melt, so either film can be less ordered nearer the layer. A cell counts only if a chain of bonds to oxygen joins the silica to the hafnia. By our own rule, a bond is within 1.25 times the sum of two covalent radii, or 3.1 Å for Ag, Cd, Hg, Tl, Pb, Bi and Po. This test wasn't applied to the blank's cells, or to those of the check against measurements. The blank's layer has as many cations as this one. What HSE06 adds to the blank is taken from a blank with eight.", "check_against_measurements": "At this dose the method failed its check. With La, Al and Y, mean shifts from the blank were 0.37 V off, where predicting no shift gives 0.29, though the three came out in the measured order. From the stack with no layer, which wasn't the check's zero, they were 0.20 V off. The measured values were interpolated or scaled from other doses, and the other elements and quantities are unchecked at this one. No measured shift was compared for V.", "limits": "There is no silicon channel, gate metal or fixed charge, and the layer was put at the interface by hand. The potentials have no explicit long-range electrostatics. PET-MAD's energies favour large dipoles more than r²SCAN's do, so it probably exaggerates differences between layers. The slab's free faces can set its gap. The melt's height is fixed by an assumed volume for each oxide, which the added thickness mostly repeats.", "zero_of_the_shifts": "The blank only adds HfO₂ to HfO₂, which should shift nothing, yet its vacuum step lies 0.41 ± 0.05 V from that of the stack with no layer, for an unknown cause. So the zero of these shifts is unsure by about that much, and those from the blank were mostly more negative than the measured ones.", "threshold_shift_of_all_cells_V": {"mean": -0.652, "standard_error": 0.079, "cells": 111, "mean_from_the_stack_with_no_layer": -0.259}, "r2SCAN": {"vacuum_step_hafnia_less_silica_eV": -0.391, "slab_gap_eV": 1.196, "highest_filled_state_shares": {"O": 0.95, "Si": 0.0, "Hf": 0.05, "V": 0.0}, "lowest_empty_state_shares": {"O": 0.25, "Si": 0.0, "Hf": 0.0, "V": 0.74}, "threshold_shift_V": -1.403, "largest_force_left_eV_per_angstrom": 0.099, "dopants": {"V": {"effective_coordination_number": 3.69, "oxygen_bond_angstrom": 1.707, "share_of_its_oxygens_on_Si": 0.16, "share_of_its_oxygens_on_Hf": 0.3}}, "strongest_Bragg_peak_of_the_outermost": {"Hf": 1.0, "Si": 0.61}, "fewest_bonds_to_cut_to_part_the_films": 6, "Si_O_Si_bridges": 45, "oxygens_on_one_Si": 6, "O_O_bonds": 0}, "structure_from_the_learned_potentials": {"cell_angstrom": [10.5, 10.5, 32.0], "elements": "O O O O O O O O O O Si O O Si O Si O Si Si Si O O Si O Si Si O O O O O O O O O Si Si Si Si O O O O Si Si Si Si O O O O O O Si O Si Si Si O Si Si O O O Si O O O O O O O O O Hf O O Hf O O O O Hf Hf O Hf Hf O O O O O O O Hf Hf Hf O O O Hf O O O O Hf O O O O O Hf Hf O O O O Hf O O O Hf Hf O O Hf Hf O O O Hf O Hf O O Hf Hf O Hf O Hf O O O O O V O O O O V O O O V O O O O O O V O V O O O V O O O V O V O V O O O V V V O O O", "tags": "111111010110011001101100110001111110100000001100101011010100010101000000212212122222111121121111122112211112221212222211212122112222211111212211111111111111111111111111111111111111111111", "positions_angstrom": [[1.724, 4.764, 11.692], [0.565, 2.238, 16.062], [9.625, 10.078, 10.998], [1.4, 0.408, 9.954], [9.792, 4.509, 10.913], [10.353, 4.049, 13.468], [4.453, 9.65, 6.886], [5.694, 6.947, 13.675], [8.537, 1.467, 6.437], [8.736, 6.851, 11.042], [3.24, 5.282, 11.691], [7.376, 3.233, 5.124], [0.946, 4.693, 7.126], [3.511, 2.542, 12.447], [5.698, 0.067, 10.687], [6.876, 3.673, 9.047], [5.668, 2.308, 6.649], [5.353, 0.046, 12.272], [1.602, 1.968, 10.308], [7.638, 4.477, 6.165], [7.422, 4.788, 10.052], [6.971, 2.119, 9.549], [7.037, 1.801, 5.909], [3.736, 7.984, 8.944], [0.36, 3.924, 11.927], [10.431, 10.281, 9.632], [4.227, 7.091, 6.538], [0.634, 2.072, 6.717], [2.06, 8.692, 7.019], [8.683, 8.639, 12.939], [4.096, 4.069, 12.432], [3.75, 5.606, 10.175], [6.705, 0.18, 13.134], [0.529, 2.384, 11.455], [0.02, 6.671, 13.17], [10.15, 5.696, 7.149], [8.999, 7.093, 12.631], [1.544, 3.213, 7.455], [5.978, 0.838, 9.296], [6.539, 0.26, 5.532], [0.088, 8.867, 8.851], [5.784, 6.479, 8.514], [7.687, 3.846, 7.663], [4.573, 2.698, 7.775], [4.78, 7.58, 12.473], [4.681, 6.845, 9.651], [0.469, 8.68, 7.269], [9.09, 5.178, 6.024], [5.435, 7.39, 10.989], [5.279, 3.87, 8.689], [4.577, 9.171, 12.667], [10.352, 9.984, 6.494], [3.042, 2.238, 10.945], [9.636, 9.922, 12.608], [9.738, 0.863, 8.624], [9.878, 5.463, 14.117], [5.798, 6.813, 6.907], [8.872, 5.523, 10.113], [4.536, 1.378, 8.731], [9.944, 0.983, 7.023], [3.575, 8.362, 7.356], [7.5, 2.764, 12.774], [6.461, 5.6, 6.078], [9.18, 0.79, 13.322], [6.073, 9.755, 6.748], [2.288, 2.535, 13.573], [9.519, 5.755, 8.643], [6.605, 8.215, 6.596], [3.15, 3.108, 7.114], [6.627, 10.364, 8.164], [1.504, 2.949, 9.043], [10.481, 7.232, 6.752], [4.694, 1.368, 25.059], [1.307, 5.24, 21.231], [1.192, 8.089, 26.448], [1.189, 9.343, 24.865], [5.819, 2.042, 14.718], [6.441, 5.505, 25.348], [4.878, 2.563, 21.073], [1.194, 6.618, 25.061], [6.44, 4.13, 26.818], [8.188, 9.345, 24.866], [9.941, 5.506, 25.348], [4.694, 2.838, 26.45], [9.014, 3.053, 17.973], [1.251, 3.846, 22.736], [10.198, 1.137, 21.606], [10.096, 2.602, 23.099], [8.191, 6.621, 25.058], [0.622, 9.558, 13.202], [3.071, 0.246, 23.184], [1.195, 4.092, 24.868], [6.109, 8.069, 22.391], [4.71, 0.042, 21.228], [2.844, 6.532, 21.561], [9.908, 6.091, 21.014], [3.089, 1.356, 21.483], [2.943, 1.69, 26.876], [2.941, 4.131, 26.827], [10.141, 5.957, 18.668], [8.316, 3.648, 22.727], [9.937, 1.692, 26.876], [2.943, 6.942, 26.876], [3.091, 7.89, 22.901], [6.404, 2.687, 23.165], [6.616, 6.349, 21.517], [3.134, 2.858, 22.843], [6.441, 9.382, 26.824], [8.192, 1.373, 25.05], [4.692, 6.62, 25.057], [9.899, 5.192, 23.041], [9.939, 0.255, 25.349], [4.856, 4.013, 22.697], [6.44, 6.939, 26.875], [9.941, 6.941, 26.874], [4.698, 9.344, 24.863], [4.689, 4.093, 24.867], [2.941, 0.256, 25.348], [1.438, 8.957, 18.364], [8.308, 1.896, 21.571], [1.191, 1.368, 25.065], [4.46, 9.255, 22.802], [4.693, 8.089, 26.448], [9.692, 10.244, 22.944], [2.942, 9.382, 26.817], [8.192, 2.839, 26.444], [6.387, 1.249, 21.713], [6.517, 5.352, 23.274], [8.192, 4.097, 24.862], [6.446, 1.688, 26.873], [8.191, 8.09, 26.449], [9.94, 4.133, 26.82], [6.444, 0.253, 25.348], [2.957, 5.257, 23.214], [5.712, 4.024, 18.899], [7.861, 4.328, 19.335], [8.027, 9.06, 22.788], [7.518, 9.953, 20.975], [1.192, 2.841, 26.452], [5.639, 2.016, 17.307], [2.942, 5.503, 25.353], [9.936, 9.383, 26.821], [8.582, 7.282, 22.089], [4.665, 5.688, 21.285], [2.618, 6.486, 18.079], [6.451, 10.438, 23.272], [2.562, 7.882, 17.27], [8.916, 7.721, 16.759], [3.565, 2.11, 19.053], [10.166, 5.428, 15.704], [3.255, 8.264, 20.315], [5.165, 2.877, 15.93], [3.415, 6.685, 12.499], [7.283, 9.114, 18.538], [6.716, 1.402, 19.534], [7.64, 1.565, 13.771], [8.342, 5.959, 13.668], [1.553, 10.443, 20.825], [7.12, 9.557, 15.772], [10.276, 10.144, 15.73], [7.882, 6.249, 19.92], [6.15, 7.165, 16.518], [9.374, 6.073, 17.192], [6.915, 4.24, 21.177], [1.035, 9.573, 14.936], [8.31, 2.273, 15.416], [2.324, 0.355, 15.224], [3.363, 2.79, 16.02], [7.296, 8.449, 16.869], [1.281, 2.362, 21.258], [1.562, 8.129, 15.646], [3.972, 8.647, 17.349], [5.311, 6.267, 15.275], [9.34, 4.168, 20.718], [5.165, 2.449, 19.073], [9.54, 0.268, 19.762], [1.724, 8.898, 20.037], [8.513, 0.614, 17.517], [0.76, 7.708, 20.85], [4.448, 1.292, 12.755], [9.257, 1.909, 16.779], [7.923, 0.034, 19.344], [2.033, 2.025, 15.242], [5.631, 4.545, 15.666], [3.766, 6.507, 15.513], [7.936, 5.28, 17.399]]}, "structure_after_r2SCAN": {"cell_angstrom": [10.5, 10.5, 32.0], "elements": "O O O O O O O O O O Si O O Si O Si O Si Si Si O O Si O Si Si O O O O O O O O O Si Si Si Si O O O O Si Si Si Si O O O O O O Si O Si Si Si O Si Si O O O Si O O O O O O O O O Hf O O Hf O O O O Hf Hf O Hf Hf O O O O O O O Hf Hf Hf O O O Hf O O O O Hf O O O O O Hf Hf O O O O Hf O O O Hf Hf O O Hf Hf O O O Hf O Hf O O Hf Hf O Hf O Hf O O O O O V O O O O V O O O V O O O O O O V O V O O O V O O O V O V O V O O O V V V O O O", "tags": "111111010110011001101100110001111110100000001100101011010100010101000000212212122222111121121111122112211112221212222211212122112222211111212211111111111111111111111111111111111111111111", "positions_angstrom": [[1.915, 4.765, 11.735], [1.055, 2.402, 16.007], [9.778, 10.115, 11.036], [1.474, 0.42, 9.88], [9.967, 4.536, 10.882], [10.548, 4.073, 13.459], [4.453, 9.65, 6.886], [6.103, 7.016, 13.492], [8.537, 1.467, 6.437], [8.774, 6.802, 11.095], [3.419, 5.312, 11.725], [7.376, 3.233, 5.124], [0.946, 4.693, 7.126], [3.724, 2.568, 12.368], [5.756, 0.056, 10.683], [6.876, 3.673, 9.047], [5.668, 2.308, 6.649], [5.574, 0.09, 12.293], [1.703, 1.962, 10.292], [7.638, 4.477, 6.165], [7.495, 4.735, 10.078], [6.965, 2.121, 9.544], [7.037, 1.801, 5.909], [3.736, 7.984, 8.944], [0.525, 3.946, 11.914], [10.487, 10.299, 9.616], [4.227, 7.091, 6.538], [0.634, 2.072, 6.717], [2.06, 8.692, 7.019], [8.977, 8.645, 12.984], [4.338, 4.074, 12.317], [3.827, 5.666, 10.199], [6.979, 0.289, 13.041], [0.681, 2.395, 11.476], [0.254, 6.658, 13.012], [10.15, 5.696, 7.149], [9.195, 7.096, 12.637], [1.544, 3.213, 7.455], [5.978, 0.838, 9.296], [6.539, 0.26, 5.532], [0.088, 8.867, 8.851], [5.784, 6.479, 8.514], [7.687, 3.846, 7.663], [4.573, 2.698, 7.775], [5.004, 7.634, 12.456], [4.719, 6.9, 9.648], [0.469, 8.68, 7.269], [9.09, 5.178, 6.024], [5.516, 7.505, 10.922], [5.279, 3.87, 8.689], [4.816, 9.215, 12.754], [10.352, 9.984, 6.494], [3.162, 2.199, 10.915], [9.942, 9.912, 12.636], [9.738, 0.863, 8.624], [10.198, 5.523, 14.087], [5.798, 6.813, 6.907], [8.936, 5.491, 10.136], [4.536, 1.378, 8.731], [9.944, 0.983, 7.023], [3.575, 8.362, 7.356], [7.991, 2.751, 12.612], [6.461, 5.6, 6.078], [9.505, 0.74, 13.424], [6.073, 9.755, 6.748], [2.548, 2.641, 13.539], [9.519, 5.755, 8.643], [6.605, 8.215, 6.596], [3.15, 3.108, 7.114], [6.627, 10.364, 8.164], [1.504, 2.949, 9.043], [10.481, 7.232, 6.752], [5.491, 1.766, 24.958], [2.088, 5.614, 21.138], [1.989, 8.487, 26.348], [1.986, 9.741, 24.764], [6.267, 2.216, 14.592], [7.238, 5.902, 25.247], [5.657, 2.934, 20.955], [1.991, 7.015, 24.96], [7.237, 4.528, 26.718], [8.985, 9.743, 24.765], [10.738, 5.904, 25.247], [5.491, 3.235, 26.349], [9.524, 3.454, 17.827], [2.045, 4.224, 22.644], [10.957, 1.538, 21.45], [10.862, 2.982, 22.97], [8.988, 7.018, 24.957], [0.98, 9.571, 13.101], [3.85, 0.626, 23.076], [1.992, 4.49, 24.768], [6.904, 8.475, 22.31], [5.484, 0.421, 21.119], [3.623, 6.921, 21.451], [10.686, 6.472, 20.956], [3.856, 1.726, 21.396], [3.74, 2.088, 26.775], [3.738, 4.529, 26.726], [10.874, 6.346, 18.472], [9.091, 4.025, 22.636], [10.734, 2.089, 26.775], [3.74, 7.339, 26.775], [3.891, 8.27, 22.788], [7.18, 3.072, 23.052], [7.393, 6.761, 21.444], [3.929, 3.244, 22.735], [7.238, 9.779, 26.723], [8.989, 1.771, 24.949], [5.489, 7.018, 24.956], [10.68, 5.576, 22.929], [10.736, 0.653, 25.248], [5.64, 4.413, 22.596], [7.237, 7.337, 26.774], [10.738, 7.339, 26.773], [5.495, 9.742, 24.762], [5.486, 4.49, 24.766], [3.738, 0.653, 25.247], [2.256, 9.287, 18.198], [9.066, 2.294, 21.427], [1.988, 1.766, 24.964], [5.245, 9.64, 22.71], [5.49, 8.487, 26.347], [10.467, 10.635, 22.766], [3.739, 9.78, 26.716], [8.989, 3.237, 26.344], [7.168, 1.631, 21.604], [7.31, 5.742, 23.173], [8.989, 4.495, 24.762], [7.243, 2.086, 26.772], [8.988, 8.488, 26.348], [10.737, 4.531, 26.719], [7.241, 0.65, 25.247], [3.747, 5.644, 23.099], [6.452, 4.383, 18.788], [8.588, 4.734, 19.268], [8.825, 9.446, 22.715], [8.267, 10.286, 20.847], [1.989, 3.239, 26.352], [6.257, 2.335, 17.196], [3.74, 5.901, 25.252], [10.734, 9.78, 26.72], [9.375, 7.675, 22.027], [5.452, 6.093, 21.187], [3.48, 6.844, 18.07], [7.254, 10.838, 23.16], [3.366, 8.148, 17.122], [9.59, 8.09, 16.547], [4.262, 2.586, 18.956], [10.703, 5.601, 15.608], [4.034, 8.653, 20.196], [5.673, 3.088, 15.823], [3.679, 6.678, 12.583], [7.995, 9.465, 18.357], [7.451, 1.735, 19.396], [7.997, 1.636, 13.711], [8.631, 6.028, 13.796], [2.327, 10.822, 20.66], [7.842, 9.977, 15.626], [10.878, 10.154, 15.651], [8.669, 6.652, 19.86], [6.882, 7.517, 16.215], [10.026, 6.446, 17.06], [7.657, 4.636, 21.085], [1.59, 9.636, 14.796], [8.74, 2.538, 15.26], [2.836, 0.484, 15.105], [3.867, 2.951, 15.922], [7.992, 8.828, 16.691], [2.065, 2.746, 21.161], [2.223, 8.257, 15.551], [4.734, 8.992, 17.116], [5.944, 6.493, 15.183], [10.107, 4.558, 20.602], [5.869, 2.837, 19.004], [10.249, 0.679, 19.606], [2.505, 9.267, 19.882], [9.241, 0.948, 17.358], [1.535, 8.075, 20.694], [4.669, 1.35, 12.756], [9.75, 2.312, 16.617], [8.627, 0.373, 19.246], [2.523, 2.14, 15.205], [6.157, 4.754, 15.58], [4.432, 6.808, 15.56], [8.562, 5.752, 17.371]]}, "notes_on_the_results": {"note": "This is one small cell. Its step scatters from cell to cell by 0.6 to 1.2 V, depending on the layer, so only the mean of many is a prediction. A state's shares are as the DFT code divides it among the atoms, and another division would give other shares. In 27 of the 111 cells in the mean, cutting 3 bonds or fewer would part the two films. The other 84 have a mean shift of −0.61 ± 0.08 V."}, "run_times": ["melt and quench of 2 cells with the learned potential PET-MAD, 64 runs (186 atoms): 2,496 to 8,073 s each on 4 vCPUs (AMD EPYC, Intel Xeon).", "r²SCAN relaxation, 127 runs (186 atoms): 136 to 1,476 s each on 16 vCPUs (AMD EPYC, Intel Xeon).", "HSE06 single point, 4 runs (186 atoms): 783 to 1,793 s each on 16 vCPUs (AMD EPYC, Intel Xeon)."]}